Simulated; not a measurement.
{"formula": "SrMg2Bi2", "space_group": "P-3m1", "property": "point defect", "of": {"defect": "Bi vacancy"}, "method": {"name": "HSE06 supercell at one k-point, with the atoms held where r²SCAN+rVV10 left them after a search in PBEsol, and corrected for its size", "program": "VASP 6.6.1, with our DFT code for the band gap and the permittivities, and pydefect 0.10.1 for the correction", "known_error": "Seven anion vacancies' levels were 0.5 eV from measured ones on average."}, "notes": ["Charges from +3 to −1 were calculated, in a supercell of 50 atoms whose images lie 11.5 Å apart. There, at one mean-value k-point, away from Γ, VASP relaxed 13 defect structures with PBEsol, and then, with r²SCAN+rVV10, the best at each charge that the defect held. A relaxation stops, often at its first step in the second functional, once it is predicted to gain under 4 meV more in the first or 8 meV in the second, and that gain is counted. One that runs out of steps may have up to 50 meV left. The size correction (after Kumagai and Oba) uses a static permittivity of 15.0 to 16.3 by axis.", "The remaining notes are on the crystal's structure and ground state.", "The ground state's two gaps alone don't show whether spin–orbit coupling has inverted the bands.", "Without spin–orbit coupling, the gap in r²SCAN+rVV10 of a compound of Pb, Bi or Po can be far wider than the real one, as it is in PbTe and Bi₂Te₃.", "With spin–orbit coupling a gap in r²SCAN+rVV10 is usually too narrow, unless the bands are inverted, so it needn't be nearer the real one than the gap without."], "values": {"host_band_gap_eV": 1.13, "stable_charges": [1, 0], "transition_levels": [{"charges": "+1/0", "above_valence_band_eV": 0.99, "below_conduction_band_eV": 0.14}]}, "structure": {"cell": {"a": 4.798, "c": 7.936}, "sites": [["Sr", "1a", 0, 0, 0], ["Mg", "2d", "1/3", "2/3", 0.3742], ["Bi", "2d", "1/3", "2/3", 0.7467]], "relaxed_in": "r²SCAN+rVV10", "starting_structure": "a calculated one from the Materials Project"}, "ground_state": {"method": "r²SCAN+rVV10", "program": "our DFT code", "energy_above_hull_meV_per_atom": 0, "magnetic_order": "none"}, "notes_on_the_results": {"notes": ["VASP then ran HSE06 on four of the defect's structures and on the perfect cell, with the atoms held. Those are the states that were stable in r²SCAN or might become so, and the hybrid hasn't tested any other charge. The valence-band top is the perfect cell's highest level, moved by r²SCAN's step from its k-point to the true top, and the gap of 1.1 eV is HSE06's by our DFT code. These values leave out spin–orbit coupling, which narrows the ground state's gap by 0.57 eV.", "As the Fermi level rises through the gap, the defect's charge goes from +1 to 0. (+1/0) lies 0.99 eV above the valence-band top and 0.14 eV below the conduction-band bottom. No negative state was found to be stable in the gap (though the crossing (0/−1) lies only 0.15 eV inside the conduction band).", "Counting from the valence-band top, the study from r²SCAN+rVV10's energies, in the same gap, has (+1/0) at 0.94 eV.", "At a charge of +1, its 4 nearest Mg (at first 2.94 Å away) move about 0.1 Å inwards, and its 3 nearest Sr (at first 3.42 Å away) move about 0.1 Å outwards. At a charge of 0, with one unpaired electron and 32% of the atoms' spin on two Mg, its 4 nearest Mg (at first 2.94 Å away) move about 0.2 Å inwards, and its 3 nearest Sr (at first 3.42 Å away) move by under 0.05 Å on average."]}, "run_times": {"this_property": ["Our DFT code, r²SCAN single point, 2 runs (5 atoms): 4 s (75 k-points) and 8 s (288 k-points) on 4 vCPUs (AMD EPYC).", "Our DFT code, r²SCAN single point with band energies, 2 runs (5 atoms, 75 k-points): 6 s (bands at 19 k-points) and 8 s (bands at 68 k-points) on 4 vCPUs (AMD EPYC).", "Our DFT code, HSE06 single point with band energies (5 atoms, 144 k-points, bands at 1 k-point): 36 s on 16 vCPUs (AMD EPYC).", "Our DFT code, r²SCAN single point with band energies (5 atoms, 144 k-points, bands at 4 k-points): 7 s on 4 vCPUs (AMD EPYC).", "Our DFT code, r²SCAN DFPT Γ-point phonons, permittivity and Born charges with their ground state (5 atoms, 196 k-points, 847-point k-mesh for the density and further k-points of its own for the field's response): 48 s on 16 vCPUs (AMD EPYC).", "pydefect, finite-size charge corrections, 17 runs: 2 to 3 s each on 4 vCPUs, summing to 37 s.", "Its runs, timed or not, include those on the perfect crystal, and the semilocal search for the defect's structures."]}}